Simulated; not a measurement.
{"material": "amorphous In₈₅Si₈Mg₇ oxide", "nominal_atomic_percent": {"In": 33.93, "Mg": 2.79, "O": 60.08, "Si": 3.19}, "how_its_cells_were_made": "The learned potential PET-MAD-S 1.6 cooled 6 melts of about 100 atoms (starting temperature 3100 to 3700 K) at 69 to 210 K/ps, with its pressure corrected to DFT's, to 45% of their starting temperature, and then to 300 K in a few ps. VASP, in r²SCAN+rVV10 without spin, then relaxed each glass's atoms and volume at 0 K. Springs kept the hot anions from pairing. So fast a quench leaves more disorder than a real glass has, and the composition may really crystallise or unmix.", "cell": "Number 2 of 6. One cell's values scatter about the glass's.", "atoms_in_the_cell": {"In": 34, "Mg": 3, "O": 60, "Si": 3}, "structure": {"method": "A learned potential's quench, last relaxed in r²SCAN+rVV10 by our DFT code.", "cubic_cell_side_angstrom": 10.987, "positions_angstrom": {"In": [[0.0, 0.74, 5.97], [4.27, 8.46, 8.86], [2.31, 8.19, 1.08], [10.04, 6.86, 7.13], [7.31, 9.4, 2.26], [1.82, 10.73, 9.04], [10.9, 0.2, 0.99], [1.77, 2.73, 10.2], [9.71, 5.32, 10.12], [5.84, 3.15, 5.57], [5.19, 5.86, 10.81], [0.78, 3.91, 7.4], [0.79, 6.07, 4.45], [7.35, 3.97, 2.15], [7.09, 7.65, 8.15], [2.1, 8.9, 6.19], [6.48, 0.34, 7.61], [4.57, 2.88, 1.67], [10.73, 3.44, 1.72], [9.02, 0.95, 3.52], [2.28, 0.3, 3.18], [9.42, 6.61, 2.15], [1.96, 5.97, 9.63], [4.34, 0.2, 0.04], [9.36, 3.89, 4.75], [3.9, 5.5, 3.11], [5.26, 0.66, 3.84], [3.99, 5.7, 6.49], [8.3, 9.46, 5.27], [3.14, 1.43, 6.29], [7.4, 0.84, 0.08], [7.24, 4.42, 8.03], [6.94, 6.29, 5.05], [4.63, 2.77, 8.79]], "Mg": [[10.89, 8.89, 3.53], [9.57, 10.33, 8.49], [1.98, 3.32, 4.13]], "O": [[10.36, 9.91, 10.42], [10.06, 2.09, 0.17], [9.04, 4.86, 1.05], [3.79, 2.47, 10.74], [6.04, 2.63, 3.54], [5.64, 4.49, 9.41], [8.81, 0.0, 1.6], [1.6, 0.75, 10.82], [4.14, 3.54, 6.74], [6.2, 10.22, 0.82], [1.25, 2.53, 5.94], [2.4, 4.12, 8.74], [5.52, 5.02, 1.69], [10.57, 5.13, 6.03], [6.49, 2.5, 7.6], [3.63, 7.56, 2.74], [5.21, 5.19, 4.66], [8.96, 2.88, 2.86], [0.66, 4.39, 0.02], [0.21, 4.24, 3.58], [3.05, 9.71, 7.75], [3.27, 9.47, 10.53], [8.22, 5.5, 3.54], [5.92, 9.28, 7.8], [9.84, 8.33, 8.64], [2.96, 1.42, 8.35], [4.06, 9.91, 3.77], [3.31, 1.83, 4.25], [0.98, 7.81, 10.37], [8.28, 7.59, 6.13], [7.64, 4.33, 5.9], [3.22, 6.47, 0.21], [8.87, 8.38, 3.11], [1.22, 9.71, 2.15], [0.4, 7.13, 2.7], [9.48, 7.35, 0.1], [2.55, 5.18, 4.94], [1.82, 10.77, 5.24], [0.39, 7.85, 5.58], [8.69, 0.93, 9.35], [10.07, 10.36, 4.52], [3.08, 6.87, 8.03], [5.23, 0.89, 5.95], [3.73, 7.81, 5.36], [8.77, 3.59, 9.35], [5.87, 7.55, 9.93], [6.55, 2.52, 0.87], [5.73, 0.79, 9.57], [8.42, 6.09, 8.53], [0.5, 1.47, 2.61], [4.05, 0.82, 1.98], [5.99, 6.2, 7.05], [0.01, 2.35, 8.69], [6.03, 8.06, 3.88], [9.39, 1.9, 5.39], [0.14, 5.68, 8.56], [2.9, 3.88, 2.39], [0.3, 10.57, 7.64], [8.31, 10.51, 7.02], [7.22, 10.74, 3.94]], "Si": [[9.63, 2.24, 9.59], [4.42, 8.36, 3.98], [10.43, 8.32, 10.17]]}}, "density": {"method": "The volume that VASP's r²SCAN+rVV10 gave after the learned potential's quench.", "known_error": "It was 4% from the measured density (root mean square) in 45 oxide glasses and dense films.", "g_per_cm3": 6.29}, "thermal_conductivity": {"method": "Calculated by the harmonic theory of Allen and Feldman, in r²SCAN+rVV10 without spin, by our plane-wave PAW DFT code. That relaxed the cell's atoms again at its volume, to 0.003 eV/Å, and found its force constants by perturbation theory, at 500 eV and Γ. They were interpolated to 4×4×4 wavevectors, with the long-ranged forces of the Born charges. A mode's diffusivity sums its couplings to the others by the heat flux, and we gave that sum's delta function a Gaussian's standard deviation of 1.1 meV, which is four spacings of the lower half of the modes. The modes have Bose–Einstein statistics, and the structure is frozen at every temperature. Anharmonicity, the long free paths of sound waves, any electrons' heat and a film's interfaces are left out.", "known_error": "It usually reads low, and it failed its check on films. For about 55 bulk oxide glasses at room temperature, it gave a median 0.8 of the measured value, and 0.65 to 1.1 for eight in ten. About a quarter of those were measured as diffusivities, which we multiplied by our own heat capacities. For 19 oxide and nitride films the median was 0.8 too, but that range was 0.5 to 1.6, and it predicted the changes between one laboratory's films no better than assuming none. In–Zn and In–Ga–Zn oxides read 0.45 to 0.75, and no oxide of Hf or Zr could be checked. Other temperatures are nearly unchecked, and the cold values can be much lower still, as Si₃N₄'s was at 100 K.", "at_300_k_w_per_m_k": 0.728, "along_x_y_and_z_at_300_k_w_per_m_k": [0.679, 0.778, 0.725], "by_temperature_w_per_m_k": {"100 K": 0.408, "150 K": 0.536, "200 K": 0.625, "250 K": 0.686, "300 K": 0.728, "400 K": 0.778, "500 K": 0.805, "600 K": 0.821}}, "dielectric_response": {"method": "Perturbation theory in r²SCAN+rVV10 by our DFT code, on a shifted 2×2×2 mesh, with the ions' part from the harmonic modes at Γ. One soft mode can dominate that part in a cell.", "known_error": "These weren't themselves checked against measurements. In 356 oxide cells both constants were a median 2% above those of a method in VASP, whose static constant erred by about 25% against measured oxides. That one was 1.6 to 1.8 times too high for five of nine films with much La or Zr, and only 0.4 to 0.6 of the four highest measured constants, those of Nb₂O₅, SrTa₂O₆, LaLuO₃ and a bismuth borate.", "electronic_dielectric_constant": 4.15, "static_dielectric_constant": 15.3, "mean_born_charges_e": {"In": 3.2, "Mg": 2.08, "O": -2.08, "Si": 3.23}}, "notes_on_the_results": {"remarks": ["1 of the 6 melts showed Bragg peaks at first, and ended amorphous only when cooled again, faster."]}, "run_times": ["r²SCAN+rVV10 relaxation, perturbation theory with a field and Allen–Feldman sums in our DFT code (100 atoms): 624 s on 16 vCPUs (AMD EPYC)."]}